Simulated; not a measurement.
{"formula": "Zr3Fe2Co", "space_group": "P4/mmm", "property": "orbital make-up of the electronic states", "method": {"name": "r²SCAN, with Löwdin's projections of the states", "program": "our DFT code", "known_error": "In our tests on 61 crystals, our DFT code and VASP agreed within 0.05 eV on a centre and 1 point on a share nine times in ten, but another choice of orbitals often changes a share by 10 to 60% of itself, and typically moves a centre by 0.1 eV, or by 0.3 for an early metal's d and 0.7 for a metal's p."}, "notes": ["Our DFT code projects the states on free atoms' orbitals, made orthogonal by Löwdin's method, and our own script averages over energy, so counts and shares are approximate.", "A shell's centre is the mean energy of the middle 80% of its filled states, over all its element's atoms, and its marks are the means around their 10% and 90% points. Its count includes its share of the bonds, so a formally empty shell has one too.", "Energies are from the Fermi level, and states are counted down to −12 eV, or −17 for Zr 4d. A shell may have gaps between its marks, so its centre is a mean and needn't be a level. Weight in a distant band can pull a mark far out, and the centre too.", "Densities of states are of both spins, and are converged to about 5%, except beside narrow peaks and in dips. Those at the Fermi level are averaged over about 0.1 eV, so beside a steep edge they take in its tail.", "The rest of the states lies in shells that aren't named, such as most elements' outer s, or in no orbital, as between the atoms. Most metals' empty p shells aren't projected on, so their neighbours' counts and shares take in part of that weight.", "The remaining notes are on the crystal's structure and ground state.", "r²SCAN puts the magnetic metals Cr, Fe and Co too low in energy beside many of their compounds, so one that has been made can seem unstable, most of all where that element is among its competing phases.", "r²SCAN can give a metal moments that are too large, or that the real one lacks, and can choose the wrong order."], "values": {"filled_shells": {"Zr 4d": {"electrons_per_atom": 3.2, "centre_eV": -2.15, "lower_mark_eV": -3.8, "upper_mark_eV": -0.6}, "Fe 3d": {"electrons_per_atom": 6.9, "centre_eV": -1.62, "lower_mark_eV": -3.0, "upper_mark_eV": -0.4}, "Co 3d": {"electrons_per_atom": 7.8, "centre_eV": -2.24, "lower_mark_eV": -3.5, "upper_mark_eV": -1.1}}, "states_at_the_fermi_level_per_eV_per_atom": 0.76, "mean_states_per_eV_per_atom_in_ranges_from_the_fermi_level": {"−1.5 to 0 eV": 1.31, "−0.3 to 0 eV": 0.9, "0 to 0.3 eV": 0.59, "0 to 1.5 eV": 0.72}, "shares_at_the_fermi_level_percent": {"Fe 3d": 47, "Zr 4d": 28, "Co 3d": 7, "the rest": 18}, "states_at_the_fermi_level_per_eV_per_atom_of_its_element": {"Zr 4d": 0.43, "Fe 3d": 1.07, "Co 3d": 0.3}}, "structure": {"cell": {"a": 3.201, "c": 9.637}, "sites": [["Zr", "1a", 0, 0, 0], ["Zr", "2g", 0, 0, 0.3312], ["Fe", "2h", 0.5, 0.5, 0.1684], ["Co", "1d", 0.5, 0.5, 0.5]], "relaxed_in": "r²SCAN", "starting_structure": "a guess, made by putting other elements into a known structure and scaling its cell"}, "ground_state": {"method": "r²SCAN", "program": "our DFT code", "energy_above_hull_meV_per_atom": 80, "magnetic_order": "ferrimagnetic"}, "notes_on_the_results": {"notes": ["Within 1.5 eV of the Fermi level the density of states, per eV and atom and averaged over about 0.1 eV, is highest (2.08) at the lower end of that range. Within 1.5 eV of the Fermi level it is lowest (0.47) at +0.35 eV."]}, "run_times": {"this_property": ["Our DFT code, r²SCAN single point with density of states (6 atoms, 484 k-points, 2,800-point k-mesh for the density of states, spin-polarised): 28 s on 16 vCPUs (AMD EPYC)."]}}